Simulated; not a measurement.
{"formula": "MgPdSi", "space_group": "P2_1/c", "property": "optical response and colour of a metal", "method": {"name": "r²SCAN", "program": "dft", "known_error": "In our tests on 21 metals, its reflectance near 633 nm missed the measured one by 4 percentage points in the median, but by 19 to 28 in copper, TiN and AuAl₂, and in an earlier test by 38 in VN."}, "notes": ["The spectrum is that of independent particles, without local fields or spin–orbit coupling. The free electrons' damping isn't calculated, but taken as 0.1 eV. The transitions between bands are smeared by 0.1 eV, and their lifetimes, which would smooth peaks and dips, are left out.", "A reflectance is a flat surface's at normal incidence, and the colour is that of its mirror reflection in daylight. They and ε are means over polarisations. The film is free-standing and has that mean ε, and the sunlight is AM1.5G. The sphere is far smaller than the wavelength, and a value for a range is a mean over photon energy.", "The lowest plasmon is taken as the first energy at which ε₁ rises through zero with an ε₂ under 2, or under 5 if that zero is sharp. The strongest peak of energy loss can lie far higher. Over 8 eV ε₁ often grazes zero, so the plasmon can be many eV wide, and another zero could have counted. Its energy hasn't been tested against measurement."], "values": {"unscreened_plasma_energy_of_free_electrons_eV": 3.83, "least_unscreened_plasma_energy_over_polarisations_eV": 3.6, "polarisation_of_plasmon_and_onset": "in the direction in which the crystal conducts best", "lowest_plasmon_eV": 16.57, "interband_onset_eV": null, "reflectance_percent": {"450 nm": 51, "550 nm": 50, "633 nm": 53, "650 nm": 53}, "permittivity_at_633_nm": {"ε1": -1.8, "ε2": 16}, "interband_ε2": {"0.5 eV": 65, "0.75 eV": 44, "1 eV": 31, "1.25 eV": 32, "1.5 eV": 25, "2 eV": 16, "3 eV": 14, "5 eV": 6.4}, "plasmonic_quality_−ε1/ε2_at_633_nm": 0.11, "colour_CIELAB": {"L*": 77, "a*": 2, "b*": 0, "C*": 2}, "sunlight_absorbed_by_an_opaque_piece_percent": 41, "daylight_through_a_10_nm_film_percent": 28, "width_of_hyperbolic_range_eV": 0.0, "absorption_of_a_small_sphere_in_water_um2_per_um3": {"400 to 700 nm": 17, "700 to 1350 nm": 5.3}, "mean_interband_ε2_from_800_to_2500_nm": 37}, "structure": {"cell": {"a": 5.57, "b": 5.237, "c": 7.414, "beta": 114.52}, "sites": [["Mg", "4e", 0.2052, 0.1156, 0.3838], ["Pd", "4e", 0.3882, 0.6055, 0.299], ["Si", "4e", 0.1926, 0.6135, 0.5294]], "relaxed_in": "r²SCAN", "starting_structure": "a guess, made by putting other elements into another crystal's structure, and relaxing or resizing it with learned potentials"}, "ground_state": {"method": "r²SCAN", "program": "dft", "energy_above_hull_meV_per_atom": 17, "magnetic_order": "none"}, "notes_on_the_results": {"notes": ["The free electrons' plasma energy is 3.83 eV (4.3 at 16° from a, 3.6 along b and 3.6 at 41° from c). The plasmon is given for light polarised in the direction in which the crystal conducts best. That polarisation's ε₁ first rises through zero at 2.43 eV, but with an ε₂ of 13 that is too damped to count as a plasmon. The lowest zero that is sharp, or has little loss, is the plasmon at 16.57 eV.", "For light polarised in the direction in which the crystal conducts best, the ε₂ of the transitions between bands is already over 1 at 0.3 eV, the lowest energy that is looked at, so no onset is given. A clear window, in which it stays under 1 just above the plasmon, is looked for only where the plasmon lies under 5 eV.", "At 633 nm, depending on the polarisation, the reflectance runs from 50 to 56%, a contrast of 6 points.", "The absorption of a small sphere of it in water has no strong, clear peak between 0.5 and 5 eV, but rises to 83 μm² per μm³ by 5 eV. The sphere's plasmon needs ε₁ near −3.5 and a small ε₂.", "From 1.96 eV to 3.05 eV, ε₁ is negative for one polarisation and positive for another, and that is the widest of several such stretches. But to count as hyperbolic it has to be larger in size than ε₂ in both, and no such range is 0.05 eV wide. Within that stretch it comes nearest at 2.24 eV, where ε is −2.2 + 14i at 8° from a and 2.6 + 17i nearly perpendicular to the ab plane."]}, "run_times": {"this_property": ["r²SCAN single point with independent-particle optics (12 atoms, 294 k-points, 79 empty bands, k·p interpolation between the k-points): 13 min on 16 vCPUs (AMD EPYC)."]}}